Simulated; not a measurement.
{"formula": "Sr2Ni2Cu", "space_group": "R-3m", "property": "optical response and colour of a metal", "method": {"name": "r²SCAN+rVV10", "program": "dft", "known_error": "In our tests on 21 metals, its reflectance near 633 nm missed the measured one by 4 percentage points in the median, but by 19 to 28 in copper, TiN and AuAl₂, and in an earlier test by 38 in VN."}, "notes": ["The spectrum is that of independent particles, without local fields or spin–orbit coupling. The free electrons' damping isn't calculated, but taken as 0.1 eV. The transitions between bands are smeared by 0.1 eV, and their lifetimes, which would smooth peaks and dips, are left out.", "A reflectance is a flat surface's at normal incidence, and the colour is that of its mirror reflection in daylight. They and ε are means over polarisations. The film is free-standing and has that mean ε, and the sunlight is AM1.5G. The sphere is far smaller than the wavelength, and a value for a range is a mean over photon energy.", "r²SCAN+rVV10 puts the filled d bands of Cu too high, so any transitions from them begin too low, in a true metal by some tenths of an eV. Local fields would change ε most for light polarised perpendicular to its layers.", "The lowest plasmon is taken as the first energy at which ε₁ rises through zero with an ε₂ under 2, or under 5 if that zero is sharp. The strongest peak of energy loss can lie far higher."], "values": {"unscreened_plasma_energy_of_free_electrons_eV": 3.63, "least_unscreened_plasma_energy_over_polarisations_eV": 2.86, "polarisation_of_plasmon_and_onset": "across c", "lowest_plasmon_eV": 6.41, "interband_onset_eV": null, "reflectance_percent": {"450 nm": 42, "550 nm": 47, "633 nm": 49, "650 nm": 50}, "permittivity_at_633_nm": {"ε1": -3.8, "ε2": 8.9}, "interband_ε2": {"0.5 eV": 70, "0.75 eV": 32, "1 eV": 21, "1.25 eV": 14, "1.5 eV": 9.2, "2 eV": 8.7, "3 eV": 5.7, "5 eV": 2.7}, "plasmonic_quality_−ε1/ε2_at_633_nm": 0.42, "colour_CIELAB": {"L*": 74, "a*": 1, "b*": 5, "C*": 5}, "sunlight_absorbed_by_an_opaque_piece_percent": 42, "daylight_through_a_10_nm_film_percent": 48, "width_of_hyperbolic_range_eV": 0.0, "absorption_of_a_small_sphere_in_water_um2_per_um3": {"400 to 700 nm": 32, "700 to 1350 nm": 11}, "mean_interband_ε2_from_800_to_2500_nm": 25}, "structure": {"cell": {"a": 4.102, "c": 26.555}, "sites": [["Sr", "6c", 0, 0, 0.424], ["Ni", "6c", 0, 0, 0.321], ["Cu", "3a", 0, 0, 0]], "relaxed_in": "r²SCAN+rVV10", "starting_structure": "a calculated one from the Alexandria database"}, "ground_state": {"method": "r²SCAN+rVV10", "program": "dft", "energy_above_hull_meV_per_atom": 31, "magnetic_order": "none"}, "notes_on_the_results": {"notes": ["The free electrons' plasma energy is 3.63 eV (4.0 across c and 2.9 along c). The plasmon is given for light polarised across c, where the crystal conducts best. With the transitions between bands, the lowest plasmon lies at 6.41 eV, where that polarisation's ε₁ rises through zero and ε₂, with the free electrons' part, is 1.2. By axis, the lowest plasmons are: 6.41 eV across c and none under 8 eV (a zero at 1.75 eV is too damped) along c.", "Up to 8 eV, the mean ε₂ of the transitions between bands has a local peak of 7.1 at 3.4 eV. For light polarised across c, the ε₂ of the transitions between bands is already over 1 at 0.3 eV, the lowest energy that is looked at, so no onset is given. A clear window, in which it stays under 1 just above the plasmon, is looked for only where the plasmon lies under 5 eV.", "At 633 nm, by axis, ε is −5.8 + 10i across c and 0.41 + 6.4i along c. Depending on the polarisation, it reflects 58% across c and 33% along c, a contrast of 24 points by the unrounded values.", "Between 0.5 and 5 eV, a small sphere of it in water absorbs with its most prominent peak at 4.86 eV, where its cross-section for each volume is 123 μm² per μm³ and ε is −1.7 + 2.6i for the polarisation that absorbs most. The sphere's plasmon needs ε₁ near −3.5 and a small ε₂.", "From 1.76 eV to 3.48 eV, ε₁ is negative for one polarisation and positive for another, and that is the widest of several such stretches. But to count as hyperbolic it has to be larger in size than ε₂ in both, and no such range is 0.05 eV wide. Within that stretch it comes nearest at 2.64 eV, where ε is −4.4 + 6.2i across c and 3.5 + 4.8i along c."]}, "run_times": {"this_property": ["r²SCAN+rVV10 single point with independent-particle optics (5 atoms, 578 k-points, 289-point k-mesh for the optics, 95 bands, k·p interpolation between the k-points): 58 s on 4 vCPUs (AMD EPYC)."]}}